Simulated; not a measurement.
{"formula": "Sr2IrAuC", "space_group": "P4/mmm", "property": "plasma frequency and Fermi velocity", "method": {"name": "r²SCAN", "program": "The DFT code and BoltzTraP2 26.3.1", "known_error": "In our tests on 28 metals, its plasma frequencies missed the measured ones by 13% in the median and were mostly too high, most of all in the magnets Fe and FeSn, at 1.7 and 2.6 times the measured."}, "notes": ["BoltzTraP2 interpolated the bands from 420 irreducible k-points. The sums over the Fermi surface are at 300 K, without spin–orbit coupling. The plasma frequency is Drude's, unscreened. All electrons are taken to have one mean free path λ, which isn't calculated. Correlations that make electrons heavier are left out."], "structure": {"cell": {"a": 5.488, "c": 3.836}, "sites": [["Sr", "2e", 0, 0.5, 0.5], ["Ir", "1a", 0, 0, 0], ["Au", "1c", 0.5, 0.5, 0], ["C", "1b", 0, 0, 0.5]], "relaxed_in": "r²SCAN", "starting_structure": "a calculated one from the Alexandria database"}, "values": {"plasma_frequency_eV": 4.44, "rms_fermi_velocity_1e5_m_per_s": 7.31, "resistivity_times_mean_free_path_1e-16_ohm_m2": 19.3, "lowest_plasma_frequency_eV": 2.28, "highest_plasma_frequency_eV": 6.97, "resistivity_times_mean_free_path_along_best_axis_1e-16_ohm_m2": 8.14, "resistivity_times_mean_free_path_along_worst_axis_1e-16_ohm_m2": 62.0}, "ground_state": {"method": "r²SCAN", "program": "dft", "energy_above_hull_meV_per_atom": 25, "magnetic_order": "none"}, "notes_on_the_results": {"notes": ["The plasma frequency is 2.28 eV in the ab plane and 6.97 along c, with a root mean square of 4.44. On their own k-mesh, these sums have 0.33 states per eV and atom at the Fermi level.", "The resistivity times λ is 62.0 × 10⁻¹⁶ Ω m² in the ab plane and 8.14 along c, with a harmonic mean of 19.3."]}, "run_times": {"this_property": ["r²SCAN single point with band energies, 4 runs (5 atoms, 350 k-points): from 10 s (bands at 180 k-points) to 19 s (bands at 320 k-points) on 4 vCPUs (AMD EPYC), summing to 59 s.", "r²SCAN single point with band energies (5 atoms, 350 k-points, bands at 420 k-points): 8 s on 16 vCPUs (AMD EPYC).", "BoltzTraP2, band interpolation and Boltzmann transport, 3 runs (5 atoms, 4 bands): from 4 s (74 irreducible k-points) to 5 s (420 irreducible k-points) on 4 vCPUs (AMD EPYC), summing to 13 s.", "Together these used 6.9 vCPU-minutes."]}}